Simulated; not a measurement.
{"formula": "Ta2Co21B6", "space_group": "Fm-3m", "property": "magnetic moments under pressure", "method": {"name": "r²SCAN, from cells of slightly less and more volume with the shape and atoms relaxed, at 0 K", "program": "dft", "known_error": "In our tests of r²SCAN on three strongly magnetic metals, the net moment's fall with pressure was within 12% of the measured one in two of them, but three times too small in YFe₂, and in 29 crystals whose d ln m/d ln V was 1 or more, another meta-GGA found no magnetic order in half, and typically differed by a factor of two in the rest."}, "notes": ["The values leave out spin–orbit coupling.", "The remaining notes are on the crystal's structure and ground state.", "r²SCAN puts the magnetic metals Cr, Fe and Co too low in energy beside many of their compounds, so one that has been made can seem unstable, most of all where that element is among its competing phases.", "r²SCAN can give a metal moments that are too large, or that the real one lacks, and can choose the wrong order."], "caution": "Some of these results are doubtful; see the notes after them.", "structure": {"cell": {"a": 10.45}, "sites": [["Ta", "8c", 0.25, 0.25, 0.25], ["Co", "4a", 0, 0, 0], ["Co", "32f", 0.3836, 0.3836, 0.3836], ["Co", "48h", 0, 0.1714, 0.1714], ["B", "24e", 0.2745, 0, 0]], "relaxed_in": "r²SCAN", "starting_structure": "a calculated one from the Materials Project"}, "values": {"log_moment_slope_with_log_volume": 1.57, "hydrostatic_bulk_modulus_GPa": 246}, "ground_state": {"method": "r²SCAN", "program": "dft", "energy_above_hull_meV_per_atom": 10, "magnetic_order": "ferromagnetic"}, "notes_on_the_results": {"notes": ["With 2% less and more volume (steps of 0.02 in ln V), and the shape and atoms relaxed, in the same magnetic order, the pressure changes by +5.09 and −4.76 GPa, which is a bulk modulus of 246 GPa.", "The integral of the spin density's size, which is 1.07 μB per atom, changes by −3.31% when squeezed and by +2.96% when stretched, so d ln m/d ln V is 1.57. The net moment changes by −0.832 and +0.697 μB per formula unit.", "Its elastic constants didn't settle whether the structure is mechanically stable, and these results are for it with its symmetry kept."]}, "run_times": {"this_property": ["r²SCAN relaxation in a fixed cell, 3 runs (29 atoms, 7×7×7 k-mesh, spin-polarised): from 42 s to 76 s (both of those: 3 steps) on 16 vCPUs (AMD EPYC), summing to 2.9 min."]}}